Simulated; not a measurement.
{"series": "ZrO2 with 2 Y on cation sites and 1 anion vacancy, in a cell of 32 formula units, as a (001) film", "what_changes": "the strain", "about": "These values are gathered from the members' own records, and the series may have further members that aren't given here. A pair of members is compared in the methods that have both. The methods disagree on it if two put it in opposite orders, each by more than any stated margin, and it's otherwise too close to tell if one is within that margin. Signs are counted likewise. A percentage is null where the mean size is within the margin. Agreement between methods doesn't show that they're right.", "quantities": [{"quantity": "the monoclinic (P2₁/c) phase's energy over that of the polar phase in the film's named orientation, in meV per formula unit", "methods_and_checks": ["DFT, from structures that the learned potential PET-MAD proposed. Each semilocal functional has its own relaxations, and any other method is a single point on those of r²SCAN+rVV10. A film is a bulk cell, strained from its own composition's stress-free polar phase. This phase takes its lowest orientation on that plane in r²SCAN+rVV10, while the polar one that it's set against isn't turned. The other methods mostly keep that orientation, which needn't be their lowest. The nearest checks against measurements follow, for r²SCAN+rVV10. The tetragonal phase's energy over the monoclinic's at 0 K, against the heats of that change in hot HfO2 and ZrO2: 28% too high on 2 values (mark 30%); the change is 98% off. This missed our marks. Whether the dopants with which one lab found a high remanent polarisation (Y, La, Sr, Ba, Nd, Sm and Er) favour polar over monoclinic HfO2, at 6.25%, more than those with a low one (Al, Ga, In, Mg, Co and Ni): 42 of 42 pairs go the right way. This met our marks. The order within either group wasn't tested. Which way HfO2's phases move with more Y, Sr, Ba, Mg or Ce, against experiment: 5 of 6 go the right way. This met our marks. The wrong one is Mg's."], "members": [{"member": "-3%", "r²SCAN+rVV10": -8.3, "r²SCAN": -25.7, "PBEsol": -24.4, "LDA": -8.0, "HSE06": -36.9}, {"member": "-2%", "r²SCAN+rVV10": -10.1, "r²SCAN": -26.0, "PBEsol": -26.4, "LDA": -11.0, "HSE06": -35.3}, {"member": "-1%", "r²SCAN+rVV10": -13.3, "r²SCAN": -28.6, "PBEsol": -30.3, "LDA": -15.8, "HSE06": -39.1}, {"member": "0%", "r²SCAN+rVV10": -18.1, "r²SCAN": -32.5, "PBEsol": -35.6, "LDA": -22.4, "HSE06": -43.9}, {"member": "1%", "r²SCAN+rVV10": -23.7, "r²SCAN": -37.0, "PBEsol": -41.9, "LDA": -30.2, "HSE06": -49.2}, {"member": "2%", "r²SCAN+rVV10": -56.8, "r²SCAN": -73.1, "PBEsol": -74.2, "LDA": -61.9, "HSE06": -91.9}, {"member": "3%", "note": "The polar phase isn't kept in r²SCAN.", "r²SCAN+rVV10": -87.8, "PBEsol": -104.8, "LDA": -95.8, "HSE06": -119.1}], "agreement": {"margin": 2.0, "all methods": {"on_each_member's_sign": {"agree": 7, "disagree": 0}, "on_each_pair's_order": {"agree": 20, "disagree": 0, "too_close_to_tell": 1}}, "PBEsol against r²SCAN+rVV10": {"on_each_member's_sign": {"agree": 7, "disagree": 0}, "on_each_pair's_order": {"agree": 20, "disagree": 0, "too_close_to_tell": 1}, "mean_difference": -17.1, "mean_absolute_difference_as_percent_of_the_mean_size": 54.8, "mean_absolute_difference_in_changes_between_members_as_percent_of_their_mean_size": 2.7}, "LDA against r²SCAN+rVV10": {"on_each_member's_sign": {"agree": 7, "disagree": 0}, "on_each_pair's_order": {"agree": 20, "disagree": 0, "too_close_to_tell": 1}, "mean_difference": -3.86, "mean_absolute_difference_as_percent_of_the_mean_size": 12.7, "mean_absolute_difference_in_changes_between_members_as_percent_of_their_mean_size": 11.3}, "HSE06 against r²SCAN+rVV10": {"on_each_member's_sign": {"agree": 7, "disagree": 0}, "on_each_pair's_order": {"agree": 20, "disagree": 0, "too_close_to_tell": 1}, "mean_difference": -28.2, "mean_absolute_difference_as_percent_of_the_mean_size": 90.5, "mean_absolute_difference_in_changes_between_members_as_percent_of_their_mean_size": 12.9}, "r²SCAN against r²SCAN+rVV10": {"on_each_member's_sign": {"agree": 6, "disagree": 0}, "on_each_pair's_order": {"agree": 14, "disagree": 0, "too_close_to_tell": 1}, "mean_difference": -15.4, "mean_absolute_difference_as_percent_of_the_mean_size": 71.1, "mean_absolute_difference_in_changes_between_members_as_percent_of_their_mean_size": 9.3}}}, {"quantity": "the tetragonal (P4₂/nmc) phase's energy over that of the polar phase in the film's named orientation, in meV per formula unit", "methods_and_checks": ["DFT, from structures that the learned potential PET-MAD proposed. Each semilocal functional has its own relaxations, and any other method is a single point on those of r²SCAN+rVV10. A film is a bulk cell, strained from its own composition's stress-free polar phase. This phase takes its lowest orientation on that plane in r²SCAN+rVV10, while the polar one that it's set against isn't turned. The other methods mostly keep that orientation, which needn't be their lowest. The nearest checks against measurements follow, for r²SCAN+rVV10. The tetragonal phase's energy over the monoclinic's at 0 K, against the heats of that change in hot HfO2 and ZrO2: 28% too high on 2 values (mark 30%); the change is 98% off. This missed our marks. Whether the dopants with which one lab found a high remanent polarisation (Y, La, Sr, Ba, Nd, Sm and Er) favour polar over monoclinic HfO2, at 6.25%, more than those with a low one (Al, Ga, In, Mg, Co and Ni): 42 of 42 pairs go the right way. This met our marks. The order within either group wasn't tested. Which way HfO2's phases move with more Y, Sr, Ba, Mg or Ce, against experiment: 5 of 6 go the right way. This met our marks. The wrong one is Mg's."], "members": [{"member": "-3%", "r²SCAN+rVV10": -35.8, "r²SCAN": -28.9, "PBEsol": -35.5, "LDA": -59.3, "HSE06": -29.0}, {"member": "-2%", "r²SCAN+rVV10": -14.3, "r²SCAN": -6.6, "PBEsol": -14.9, "LDA": -38.1, "HSE06": -7.3}, {"member": "-1%", "r²SCAN+rVV10": -2.2, "r²SCAN": 3.9, "PBEsol": -1.7, "LDA": -20.6, "HSE06": 5.1}, {"member": "0%", "r²SCAN+rVV10": 8.1, "r²SCAN": 12.5, "PBEsol": 9.6, "LDA": -4.6}, {"member": "1%", "note": "Its own record lists a doubt. Of the Hf and Zr that could have eight bonds in the tetragonal cell, fewer keep them in r²SCAN (23%) than in r²SCAN+rVV10 (95%). So that cell has distorted there, and part of the difference between the functionals is one of structure.", "r²SCAN+rVV10": 15.7, "PBEsol": 18.0, "LDA": 8.8, "HSE06": 21.7}, {"member": "2%", "note": "Its own record lists a doubt. The cell that is listed as tetragonal is so only on average. It has distorted with the cell's own period, and only 15% of the Hf and Zr that could have eight bonds keep them. An undistorted tetragonal phase would lie higher.", "r²SCAN+rVV10": 9.7, "r²SCAN": 1.4, "PBEsol": 4.6, "LDA": 12.6, "HSE06": -5.8}, {"member": "3%", "note": "No value, as the tetragonal phase distorted past our own limits for counting it as that phase."}]}, {"quantity": "the best-oriented polar phase's energy over that of the polar phase in the film's named orientation, in meV per formula unit", "methods_and_checks": ["DFT, from structures that the learned potential PET-MAD proposed. Each semilocal functional has its own relaxations, and any other method is a single point on those of r²SCAN+rVV10. A film is a bulk cell, strained from its own composition's stress-free polar phase. This phase takes its lowest orientation on that plane in r²SCAN+rVV10, while the polar one that it's set against isn't turned. The other methods mostly keep that orientation, which needn't be their lowest. The nearest checks against measurements follow, for r²SCAN+rVV10. The tetragonal phase's energy over the monoclinic's at 0 K, against the heats of that change in hot HfO2 and ZrO2: 28% too high on 2 values (mark 30%); the change is 98% off. This missed our marks. Whether the dopants with which one lab found a high remanent polarisation (Y, La, Sr, Ba, Nd, Sm and Er) favour polar over monoclinic HfO2, at 6.25%, more than those with a low one (Al, Ga, In, Mg, Co and Ni): 42 of 42 pairs go the right way. This met our marks. The order within either group wasn't tested. Which way HfO2's phases move with more Y, Sr, Ba, Mg or Ce, against experiment: 5 of 6 go the right way. This met our marks. The wrong one is Mg's."], "members": [{"member": "-3%", "r²SCAN+rVV10": -61.0, "r²SCAN": -58.8, "PBEsol": -58.2, "LDA": -61.2, "HSE06": -55.7}, {"member": "-2%", "r²SCAN+rVV10": -24.4, "r²SCAN": -23.3, "PBEsol": -23.6, "LDA": -25.2, "HSE06": -21.3}, {"member": "-1%", "r²SCAN+rVV10": 0.0, "r²SCAN": 0.0, "PBEsol": 0.0, "LDA": 0.0, "HSE06": 0.0}, {"member": "0%", "r²SCAN+rVV10": 0.0, "r²SCAN": 0.0, "PBEsol": 0.0, "LDA": 0.0, "HSE06": 0.0}, {"member": "1%", "r²SCAN+rVV10": -5.3, "r²SCAN": -5.2, "PBEsol": -4.9, "LDA": -4.9, "HSE06": -5.8}, {"member": "2%", "r²SCAN+rVV10": -13.9, "r²SCAN": -13.8, "PBEsol": -12.9, "LDA": -12.7, "HSE06": -14.7}, {"member": "3%", "note": "The polar phase isn't kept in r²SCAN.", "r²SCAN+rVV10": -23.7, "PBEsol": -22.0, "LDA": -22.3, "HSE06": -24.5}], "agreement": {"margin": 2.0, "all methods": {"on_each_member's_sign": {"agree": 5, "disagree": 0, "too_close_to_tell": 2}, "on_each_pair's_order": {"agree": 19, "disagree": 1, "too_close_to_tell": 1}}, "PBEsol against r²SCAN+rVV10": {"on_each_member's_sign": {"agree": 5, "disagree": 0, "too_close_to_tell": 2}, "on_each_pair's_order": {"agree": 19, "disagree": 0, "too_close_to_tell": 2}, "mean_difference": 0.957, "mean_absolute_difference_as_percent_of_the_mean_size": 5.2, "mean_absolute_difference_in_changes_between_members_as_percent_of_their_mean_size": 5.0}, "LDA against r²SCAN+rVV10": {"on_each_member's_sign": {"agree": 5, "disagree": 0, "too_close_to_tell": 2}, "on_each_pair's_order": {"agree": 19, "disagree": 0, "too_close_to_tell": 2}, "mean_difference": 0.286, "mean_absolute_difference_as_percent_of_the_mean_size": 3.1, "mean_absolute_difference_in_changes_between_members_as_percent_of_their_mean_size": 3.9}, "HSE06 against r²SCAN+rVV10": {"on_each_member's_sign": {"agree": 5, "disagree": 0, "too_close_to_tell": 2}, "on_each_pair's_order": {"agree": 19, "disagree": 0, "too_close_to_tell": 2}, "mean_difference": 0.9, "mean_absolute_difference_as_percent_of_the_mean_size": 8.2, "mean_absolute_difference_in_changes_between_members_as_percent_of_their_mean_size": 10.6}, "r²SCAN against r²SCAN+rVV10": {"on_each_member's_sign": {"agree": 4, "disagree": 0, "too_close_to_tell": 2}, "on_each_pair's_order": {"agree": 14, "disagree": 0, "too_close_to_tell": 1}, "mean_difference": 0.583, "mean_absolute_difference_as_percent_of_the_mean_size": 3.3, "mean_absolute_difference_in_changes_between_members_as_percent_of_their_mean_size": 3.7}}}, {"quantity": "the polar phase's gap, in eV", "methods_and_checks": ["DFT, from structures that the learned potential PET-MAD proposed. Each semilocal functional has its own relaxations, and any other method is a single point on those of r²SCAN+rVV10. A film is a bulk cell, strained from its own composition's stress-free polar phase. The gap counts a defect's level. The nearest checks against measurements follow. The HSE06 gap, against a film of Hf0.5Zr0.5O2: 6% too high on 1 value (mark 10%). This met our marks."], "members": [{"member": "-3%", "r²SCAN+rVV10": 3.73, "r²SCAN": 3.8, "PBEsol": 3.33, "LDA": 3.31, "HSE06": 4.84}, {"member": "-2%", "r²SCAN+rVV10": 3.75, "r²SCAN": 3.81, "PBEsol": 3.34, "LDA": 3.32, "HSE06": 4.85}, {"member": "-1%", "r²SCAN+rVV10": 3.74, "r²SCAN": 3.81, "PBEsol": 3.35, "LDA": 3.33, "HSE06": 4.85}, {"member": "0%", "r²SCAN+rVV10": 3.73, "r²SCAN": 3.8, "PBEsol": 3.34, "LDA": 3.32, "HSE06": 4.84}, {"member": "1%", "r²SCAN+rVV10": 3.72, "r²SCAN": 3.8, "PBEsol": 3.34, "LDA": 3.3, "HSE06": 4.82}, {"member": "2%", "r²SCAN+rVV10": 3.72, "r²SCAN": 3.8, "PBEsol": 3.34, "LDA": 3.29, "HSE06": 4.82}, {"member": "3%", "note": "The polar phase isn't kept in r²SCAN.", "r²SCAN+rVV10": 3.74, "PBEsol": 3.36, "LDA": 3.29, "HSE06": 4.84}], "agreement": {"margin": 0.03, "all methods": {"on_each_member's_sign": {"agree": 7, "disagree": 0}, "on_each_pair's_order": {"agree": 0, "disagree": 0, "too_close_to_tell": 21}}, "PBEsol against r²SCAN+rVV10": {"on_each_member's_sign": {"agree": 7, "disagree": 0}, "on_each_pair's_order": {"agree": 0, "disagree": 0, "too_close_to_tell": 21}, "mean_difference": -0.39, "mean_absolute_difference_as_percent_of_the_mean_size": 10.4, "mean_absolute_difference_in_changes_between_members_as_percent_of_their_mean_size": null}, "LDA against r²SCAN+rVV10": {"on_each_member's_sign": {"agree": 7, "disagree": 0}, "on_each_pair's_order": {"agree": 0, "disagree": 0, "too_close_to_tell": 21}, "mean_difference": -0.424, "mean_absolute_difference_as_percent_of_the_mean_size": 11.4, "mean_absolute_difference_in_changes_between_members_as_percent_of_their_mean_size": null}, "HSE06 against r²SCAN+rVV10": {"on_each_member's_sign": {"agree": 7, "disagree": 0}, "on_each_pair's_order": {"agree": 0, "disagree": 0, "too_close_to_tell": 21}, "mean_difference": 1.1, "mean_absolute_difference_as_percent_of_the_mean_size": 29.6, "mean_absolute_difference_in_changes_between_members_as_percent_of_their_mean_size": null}, "r²SCAN against r²SCAN+rVV10": {"on_each_member's_sign": {"agree": 6, "disagree": 0}, "on_each_pair's_order": {"agree": 0, "disagree": 0}, "mean_difference": 0.0717, "mean_absolute_difference_as_percent_of_the_mean_size": 1.9, "mean_absolute_difference_in_changes_between_members_as_percent_of_their_mean_size": null}}}, {"quantity": "the barrier to uniform reversal by the tetragonal structure, in meV per formula unit", "methods_and_checks": ["DFT, from structures that the learned potential PET-MAD proposed. Each semilocal functional has its own relaxations, and any other method is a single point on those of r²SCAN+rVV10. A film is a bulk cell, strained from its own composition's stress-free polar phase. A barrier is its top over the starting state, so it leaves out the larger climb from any lower structure on the way. Barriers have no measured values. The nearest checks against measurements follow, for r²SCAN+rVV10. The steepest slope of a uniform reversal's energy against its polarisation, on the route where it's least, against the coercive fields along c of (111) HfO2 films with Ce, Y or Zr: 7.7 times as large on 5 values (mark 50%). This missed our marks. Films switch by nuclei and moving walls."], "members": [{"member": "-3%", "r²SCAN+rVV10": 34.5, "r²SCAN": 34.9, "PBEsol": 30.9, "LDA": 23.5, "HSE06": 31.6}, {"member": "-2%", "r²SCAN+rVV10": 32.0, "r²SCAN": 32.1, "PBEsol": 29.6, "LDA": 23.8, "HSE06": 30.0}, {"member": "-1%", "r²SCAN+rVV10": 31.8, "r²SCAN": 31.7, "PBEsol": 30.3, "LDA": 25.3, "HSE06": 30.7}, {"member": "0%", "r²SCAN+rVV10": 31.9, "r²SCAN": 31.7, "PBEsol": 31.4, "LDA": 27.8, "HSE06": 31.4}, {"member": "1%", "r²SCAN+rVV10": 34.1, "r²SCAN": 33.6, "PBEsol": 34.8, "LDA": 32.5, "HSE06": 34.6}, {"member": "2%", "r²SCAN+rVV10": 32.9, "r²SCAN": 31.9, "PBEsol": 34.7, "LDA": 34.6, "HSE06": 34.0}, {"member": "3%", "note": "No value, for a reason that its own record gives."}], "agreement": {"margin": 2.0, "all methods": {"on_each_member's_sign": {"agree": 6, "disagree": 0}, "on_each_pair's_order": {"agree": 0, "disagree": 2, "too_close_to_tell": 13}}, "r²SCAN against r²SCAN+rVV10": {"on_each_member's_sign": {"agree": 6, "disagree": 0}, "on_each_pair's_order": {"agree": 3, "disagree": 0, "too_close_to_tell": 12}, "mean_difference": -0.217, "mean_absolute_difference_as_percent_of_the_mean_size": 1.2, "mean_absolute_difference_in_changes_between_members_as_percent_of_their_mean_size": null}, "PBEsol against r²SCAN+rVV10": {"on_each_member's_sign": {"agree": 6, "disagree": 0}, "on_each_pair's_order": {"agree": 3, "disagree": 0, "too_close_to_tell": 12}, "mean_difference": -0.917, "mean_absolute_difference_as_percent_of_the_mean_size": 5.3, "mean_absolute_difference_in_changes_between_members_as_percent_of_their_mean_size": null}, "LDA against r²SCAN+rVV10": {"on_each_member's_sign": {"agree": 6, "disagree": 0}, "on_each_pair's_order": {"agree": 3, "disagree": 1, "too_close_to_tell": 11}, "mean_difference": -4.95, "mean_absolute_difference_as_percent_of_the_mean_size": 16.8, "mean_absolute_difference_in_changes_between_members_as_percent_of_their_mean_size": null}, "HSE06 against r²SCAN+rVV10": {"on_each_member's_sign": {"agree": 6, "disagree": 0}, "on_each_pair's_order": {"agree": 3, "disagree": 0, "too_close_to_tell": 12}, "mean_difference": -0.817, "mean_absolute_difference_as_percent_of_the_mean_size": 4.1, "mean_absolute_difference_in_changes_between_members_as_percent_of_their_mean_size": null}}}, {"quantity": "the barrier to uniform reversal across the cation planes, in meV per formula unit", "methods_and_checks": ["DFT, from structures that the learned potential PET-MAD proposed. Each semilocal functional has its own relaxations, and any other method is a single point on those of r²SCAN+rVV10. A film is a bulk cell, strained from its own composition's stress-free polar phase. A barrier is its top over the starting state, so it leaves out the larger climb from any lower structure on the way. Barriers have no measured values. The nearest checks against measurements follow, for r²SCAN+rVV10. The steepest slope of a uniform reversal's energy against its polarisation, on the route where it's least, against the coercive fields along c of (111) HfO2 films with Ce, Y or Zr: 7.7 times as large on 5 values (mark 50%). This missed our marks. Films switch by nuclei and moving walls."], "members": [{"member": "-3%", "r²SCAN+rVV10": 102.5, "r²SCAN": 111.4, "PBEsol": 103.3, "LDA": 104.8, "HSE06": 127.9}, {"member": "-2%", "r²SCAN+rVV10": 120.0, "r²SCAN": 130.8, "PBEsol": 120.4, "LDA": 119.7, "HSE06": 148.4}, {"member": "-1%", "r²SCAN+rVV10": 132.6, "r²SCAN": 142.3, "PBEsol": 136.1, "LDA": 136.1, "HSE06": 161.3}, {"member": "0%", "r²SCAN+rVV10": 135.7, "r²SCAN": 147.5, "PBEsol": 139.1, "LDA": 137.1, "HSE06": 167.6}, {"member": "1%", "r²SCAN+rVV10": 137.5, "r²SCAN": 151.9, "PBEsol": 140.5, "LDA": 134.2, "HSE06": 172.7}, {"member": "2%", "r²SCAN+rVV10": 140.0, "r²SCAN": 157.6, "PBEsol": 142.1, "LDA": 130.8, "HSE06": 179.3}, {"member": "3%", "note": "The polar phase isn't kept in r²SCAN.", "r²SCAN+rVV10": 145.7, "PBEsol": 146.4, "LDA": 128.9, "HSE06": 190.9}], "agreement": {"margin": 2.0, "all methods": {"on_each_member's_sign": {"agree": 7, "disagree": 0}, "on_each_pair's_order": {"agree": 11, "disagree": 7, "too_close_to_tell": 3}}, "PBEsol against r²SCAN+rVV10": {"on_each_member's_sign": {"agree": 7, "disagree": 0}, "on_each_pair's_order": {"agree": 19, "disagree": 0, "too_close_to_tell": 2}, "mean_difference": 1.99, "mean_absolute_difference_as_percent_of_the_mean_size": 1.5, "mean_absolute_difference_in_changes_between_members_as_percent_of_their_mean_size": 9.7}, "LDA against r²SCAN+rVV10": {"on_each_member's_sign": {"agree": 7, "disagree": 0}, "on_each_pair's_order": {"agree": 11, "disagree": 6, "too_close_to_tell": 4}, "mean_difference": -3.2, "mean_absolute_difference_as_percent_of_the_mean_size": 4.0, "mean_absolute_difference_in_changes_between_members_as_percent_of_their_mean_size": 50.8}, "HSE06 against r²SCAN+rVV10": {"on_each_member's_sign": {"agree": 7, "disagree": 0}, "on_each_pair's_order": {"agree": 20, "disagree": 0, "too_close_to_tell": 1}, "mean_difference": 33.4, "mean_absolute_difference_as_percent_of_the_mean_size": 25.6, "mean_absolute_difference_in_changes_between_members_as_percent_of_their_mean_size": 50.3}, "r²SCAN against r²SCAN+rVV10": {"on_each_member's_sign": {"agree": 6, "disagree": 0}, "on_each_pair's_order": {"agree": 14, "disagree": 0, "too_close_to_tell": 1}, "mean_difference": 12.2, "mean_absolute_difference_as_percent_of_the_mean_size": 9.5, "mean_absolute_difference_in_changes_between_members_as_percent_of_their_mean_size": 24.1}}}, {"quantity": "the barrier on the lowest free path found, in meV per formula unit", "methods_and_checks": ["DFT, from structures that the learned potential PET-MAD proposed. Each semilocal functional has its own relaxations, and any other method is a single point on those of r²SCAN+rVV10. A film is a bulk cell, strained from its own composition's stress-free polar phase. A barrier is its top over the starting state, so it leaves out the larger climb from any lower structure on the way. On a free path the rows of atoms needn't reverse in step, so its barrier depends on the cell's size. The main method is r²SCAN+rVV10. The other methods have only the saddle that is highest in the main one. Barriers have no measured values. The nearest checks against measurements follow, for r²SCAN+rVV10. The steepest slope of a uniform reversal's energy against its polarisation, on the route where it's least, against the coercive fields along c of (111) HfO2 films with Ce, Y or Zr: 7.7 times as large on 5 values (mark 50%). This missed our marks. Films switch by nuclei and moving walls."], "members": [{"member": "-3%", "note": "Its own record lists a doubt. In PET-MAD the free path passes through a structure 32 meV per formula unit below both polar states. The barrier that is given counts from the start, and the climb out of that structure is larger.", "r²SCAN+rVV10": 23.3, "r²SCAN": 27.4, "PBEsol": 24.9, "HSE06": 34.2}, {"member": "-2%", "r²SCAN+rVV10": 25.5, "r²SCAN": 26.3, "PBEsol": 23.4, "LDA": 17.3, "HSE06": 24.7}, {"member": "-1%", "r²SCAN+rVV10": 26.7, "r²SCAN": 27.3, "PBEsol": 25.5, "LDA": 20.2, "HSE06": 26.5}, {"member": "0%", "r²SCAN+rVV10": 28.0, "r²SCAN": 28.1, "PBEsol": 27.7, "LDA": 23.7, "HSE06": 28.1}, {"member": "1%", "note": "Its own record lists a doubt. The structure found as the free path's top lies no higher than an end of its path in HSE06 (10.0 meV per formula unit), so it's no top there, and isn't given as a barrier.", "r²SCAN+rVV10": 21.0, "r²SCAN": 15.2, "PBEsol": 18.3, "LDA": 24.9}, {"member": "2%", "note": "Its own record lists a doubt. In PET-MAD the free path passes through a structure 56 meV per formula unit below both polar states. The barrier that is given counts from the start, and the climb out of that structure is larger. The structure found as the free path's top lies no higher than an end of its path in HSE06 (1.1 meV per formula unit), so it's no top there, and isn't given as a barrier.", "r²SCAN+rVV10": 10.9, "r²SCAN": 5.9, "PBEsol": 9.3, "LDA": 15.8}, {"member": "3%", "note": "The polar phase isn't kept in r²SCAN. Its rows are in step at its top. Not every route had a reversed state to search towards. Its own record lists a doubt. In PET-MAD the free path passes through a structure 90 meV per formula unit below both polar states. The barrier that is given counts from the start, and the climb out of that structure is larger. The structure found as the free path's top lies no higher than an end of its path in HSE06 (8.7 meV per formula unit), so it's no top there, and isn't given as a barrier.", "r²SCAN+rVV10": 15.4, "PBEsol": 13.6, "LDA": 18.8}]}, {"quantity": "the polarisation that reverses by the tetragonal structure, in μC/cm²", "methods_and_checks": ["DFT, from structures that the learned potential PET-MAD proposed. Each semilocal functional has its own relaxations, and any other method is a single point on those of r²SCAN+rVV10. A film is a bulk cell, strained from its own composition's stress-free polar phase. The nearest checks against measurements follow, for r²SCAN+rVV10. The polarisation by the tetragonal route, against spontaneous ones inferred from Y-doped HfO2 films: 12% off on 3 values (mark 20%). This met our marks. That polarisation, against √3 times the remanent one of (111) HfO2 films with Ce, Y or Zr: 2.1 times as large on 5 values (mark 20%); the changes are 46% off; 2 of 2 go the right way. This missed our marks. A remanent value counts only the part of a film that is polar and switches."], "members": [{"member": "-3%", "r²SCAN+rVV10": 56.5, "r²SCAN": 55.5, "PBEsol": 56.8, "LDA": 56.3}, {"member": "-2%", "r²SCAN+rVV10": 53.6, "r²SCAN": 52.3, "PBEsol": 54.0, "LDA": 54.1}, {"member": "-1%", "r²SCAN+rVV10": 50.8, "r²SCAN": 49.3, "PBEsol": 51.5, "LDA": 52.1}, {"member": "0%", "r²SCAN+rVV10": 48.0, "r²SCAN": 46.2, "PBEsol": 48.8, "LDA": 50.2}, {"member": "1%", "r²SCAN+rVV10": 44.8, "r²SCAN": 42.6, "PBEsol": 45.8, "LDA": 48.1}, {"member": "2%", "r²SCAN+rVV10": 40.9, "r²SCAN": 38.2, "PBEsol": 42.1, "LDA": 45.4}, {"member": "3%", "note": "The polar phase isn't kept in r²SCAN.", "r²SCAN+rVV10": 35.9, "PBEsol": 37.4, "LDA": 41.9}], "agreement": {"margin": 0.3, "all methods": {"on_each_member's_sign": {"agree": 7, "disagree": 0}, "on_each_pair's_order": {"agree": 21, "disagree": 0}}, "PBEsol against r²SCAN+rVV10": {"on_each_member's_sign": {"agree": 7, "disagree": 0}, "on_each_pair's_order": {"agree": 21, "disagree": 0}, "mean_difference": 0.843, "mean_absolute_difference_as_percent_of_the_mean_size": 1.8, "mean_absolute_difference_in_changes_between_members_as_percent_of_their_mean_size": 5.9}, "LDA against r²SCAN+rVV10": {"on_each_member's_sign": {"agree": 7, "disagree": 0}, "on_each_pair's_order": {"agree": 21, "disagree": 0}, "mean_difference": 2.51, "mean_absolute_difference_as_percent_of_the_mean_size": 5.4, "mean_absolute_difference_in_changes_between_members_as_percent_of_their_mean_size": 30.7}, "r²SCAN against r²SCAN+rVV10": {"on_each_member's_sign": {"agree": 6, "disagree": 0}, "on_each_pair's_order": {"disagree": 0}, "mean_difference": -1.75, "mean_absolute_difference_as_percent_of_the_mean_size": 3.6, "mean_absolute_difference_in_changes_between_members_as_percent_of_their_mean_size": 10.7}}}, {"quantity": "the polarisation that reverses across the cation planes, in μC/cm²", "methods_and_checks": ["DFT, from structures that the learned potential PET-MAD proposed. Each semilocal functional has its own relaxations, and any other method is a single point on those of r²SCAN+rVV10. A film is a bulk cell, strained from its own composition's stress-free polar phase. The nearest checks against measurements follow, for r²SCAN+rVV10. The polarisation by the tetragonal route, against spontaneous ones inferred from Y-doped HfO2 films: 12% off on 3 values (mark 20%). This met our marks. That polarisation, against √3 times the remanent one of (111) HfO2 films with Ce, Y or Zr: 2.1 times as large on 5 values (mark 20%); the changes are 46% off; 2 of 2 go the right way. This missed our marks. A remanent value counts only the part of a film that is polar and switches."], "members": [{"member": "-3%", "r²SCAN+rVV10": 65.1, "r²SCAN": 65.7, "PBEsol": 65.6, "LDA": 67.7}, {"member": "-2%", "r²SCAN+rVV10": 65.6, "r²SCAN": 66.4, "PBEsol": 65.9, "LDA": 67.4}, {"member": "-1%", "r²SCAN+rVV10": 66.0, "r²SCAN": 67.0, "PBEsol": 66.1, "LDA": 67.3}, {"member": "0%", "r²SCAN+rVV10": 66.6, "r²SCAN": 67.9, "PBEsol": 66.5, "LDA": 66.8}, {"member": "1%", "r²SCAN+rVV10": 67.6, "r²SCAN": 69.3, "PBEsol": 67.3, "LDA": 66.7}, {"member": "2%", "r²SCAN+rVV10": 69.3, "r²SCAN": 71.5, "PBEsol": 68.8, "LDA": 67.2}, {"member": "3%", "note": "The polar phase isn't kept in r²SCAN.", "r²SCAN+rVV10": 72.3, "PBEsol": 71.6, "LDA": 68.6}], "agreement": {"margin": 0.3, "all methods": {"on_each_member's_sign": {"agree": 7, "disagree": 0}, "on_each_pair's_order": {"agree": 8, "disagree": 8, "too_close_to_tell": 5}}, "PBEsol against r²SCAN+rVV10": {"on_each_member's_sign": {"agree": 7, "disagree": 0}, "on_each_pair's_order": {"agree": 19, "disagree": 0, "too_close_to_tell": 2}, "mean_difference": -0.1, "mean_absolute_difference_as_percent_of_the_mean_size": 0.5, "mean_absolute_difference_in_changes_between_members_as_percent_of_their_mean_size": 18.3}, "LDA against r²SCAN+rVV10": {"on_each_member's_sign": {"agree": 7, "disagree": 0}, "on_each_pair's_order": {"agree": 8, "disagree": 8, "too_close_to_tell": 5}, "mean_difference": -0.114, "mean_absolute_difference_as_percent_of_the_mean_size": 2.7, "mean_absolute_difference_in_changes_between_members_as_percent_of_their_mean_size": 94.4}, "r²SCAN against r²SCAN+rVV10": {"on_each_member's_sign": {"agree": 6, "disagree": 0}, "on_each_pair's_order": {"disagree": 0}, "mean_difference": 1.27, "mean_absolute_difference_as_percent_of_the_mean_size": 1.9, "mean_absolute_difference_in_changes_between_members_as_percent_of_their_mean_size": 39.9}}}]}